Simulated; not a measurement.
{"formula": "Cs3TlCe2Te6", "space_group": "C2/m", "property": "Bader charges", "method": {"name": "r²SCAN+rVV10, with Bader's analysis of the density", "program": "our DFT code", "known_error": "In our tests on over 100 crystals, our DFT code's and VASP's mean charges of an element differed by 0.01 e in the median, and by about 0.3 e at most, in perchlorates, where our DFT code's match a calculation with all the electrons."}, "notes": ["A Bader charge is not an oxidation state: in a salt it's usually smaller, and in an alloy it also counts how the atoms share the space.", "Our own script averages the atoms' charges, and gives any maximum of the density on a bond between two like atoms of a non-metal or metalloid to those atoms.", "The values leave out spin–orbit coupling.", "The remaining notes are on the crystal's structure and ground state.", "r²SCAN leaves the 4f electron of trivalent Ce at the Fermi level, which can make an insulator a metal. A partly filled 4f shell has several states in r²SCAN, and a calculation can end in one that is up to 0.1 eV per atom above the lowest."], "caution": "The crystal's structure or ground state is in some doubt; see the notes after the results.", "values": {"mean_charges_e": {"Cs": 0.76, "Tl": 0.43, "Ce": 1.71, "Te": -1.02}, "mean_basin_volumes_Å3": {"Cs": 41.1, "Tl": 32.3, "Ce": 21.9, "Te": 49.9}}, "structure": {"cell": {"a": 8.171, "b": 14.063, "c": 9.098, "beta": 107}, "sites": [["Cs", "2a", 0, 0, 0], ["Cs", "4g", 0, 0.3481, 0], ["Tl", "2d", 0, 0.5, 0.5], ["Ce", "4h", 0, 0.1685, 0.5], ["Te", "4i", 0.2012, 0, 0.6874], ["Te", "8j", 0.2477, 0.3185, 0.6971]], "relaxed_in": "r²SCAN+rVV10", "starting_structure": "a calculated one from the Alexandria database"}, "ground_state": {"method": "r²SCAN+rVV10", "program": "our DFT code", "energy_above_hull_meV_per_atom": 65, "magnetic_order": "none"}, "notes_on_the_results": {"notes": ["The remaining notes are on the crystal's structure and ground state.", "In r²SCAN+rVV10, a gap as narrow as this crystal's is often half the real one, or less.", "Its Ce comes out tetravalent, with no moment, which is doubtful in a compound without N, O, F or Cl: in our tests Ce was trivalent in all 30 such compounds that had a gap and a measured structure, though most of their formulas ask for that. So the real crystal, if it exists, may have moments on Ce, and then a narrower gap or none, whatever the method's usual error."]}, "run_times": {"this_property": ["Our DFT code, r²SCAN+rVV10 single point with Bader charges (12 atoms, 100 k-points): 42 s on 16 vCPUs (AMD EPYC)."]}}